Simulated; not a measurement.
{"formula": "SrSi2O5", "space_group": "Cmce", "property": "band gap", "method": {"name": "HSE06, without phonons or spin–orbit coupling, but for the values that name the coupling", "program": "dft"}, "caution": "The crystal's structure or ground state is in some doubt; see the notes after the results.", "structure": {"cell": {"a": 5.242, "b": 9.291, "c": 13.469}, "sites": [["Sr", "8f", 0, 0.1592, 0.0836], ["Si", "8f", 0, 0.0079, 0.6381], ["Si", "8f", 0, 0.1763, 0.8172], ["O", "8e", 0.25, 0.2516, 0.25], ["O", "8f", 0, 0.0143, 0.757], ["O", "8f", 0, 0.1627, 0.3977], ["O", "16g", 0.2455, 0.0923, 0.9065]], "relaxed_in": "r²SCAN", "starting_structure": "a measured one from the Crystallography Open Database"}, "values": {"band_gap_eV": 6.23, "gap_type": "direct", "valence_top_at": "Γ", "conduction_bottom_at": "Γ", "least_direct_gap_eV": 6.23, "band_gap_with_spin_orbit_eV": 6.23}, "ground_state": {"method": "r²SCAN", "program": "dft", "energy_above_hull_meV_per_atom": 117, "band_gap_eV": 5.19, "magnetic_order": "none"}, "notes_on_the_results": {"notes": ["Spin–orbit coupling doesn't change the gap in r²SCAN on this structure, and so is taken not to change HSE06's.", "The remaining notes are on the crystal's structure and ground state.", "Learned potentials relaxed some other structures of this formula and put them higher, and DFT didn't calculate them, so one may still be lower."], "on_the_method": {"known_error": "In our tests on 19 crystals other than halides to which it gave over 6 eV, HSE06 missed the measured gap, mostly an edge of absorption, by 0.65 eV on average, and was usually too narrow."}}, "run_times": {"this_property": ["HSE06 single point (32 atoms, 24 k-points): 36 s on 16 vCPUs (AMD EPYC).", "r²SCAN+SOC single point with band energies (32 atoms, 30 k-points, with a search for the band edges): 3.6 min on 16 vCPUs (AMD EPYC).", "Together these used 67 vCPU-minutes.", "Of these, the runs added for a study of the band edges with spin–orbit coupling used 57 vCPU-minutes."]}}